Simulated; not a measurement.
{"formula": "Zr3Ni8Zn", "space_group": "R3m", "property": "electric field gradients and quadrupole couplings", "method": {"name": "r²SCAN", "program": "our DFT code", "known_error": "In our tests on 74 crystals, 83 quadrupole couplings of various elements lay typically 10% from the measured ones, and within 25% four times in five, though small ones can be far off."}, "notes": ["The gradients are for atoms at rest. Vzz is the tensor's principal value of largest size. A coupling is the size of eQVzz/h, for the isotope's tabulated quadrupole moment Q (Stone, IAEA, INDC(NDS)-0833, 2021). A site's number counts its element's sites in the structure's order.", "The gradient at Ni1, Ni2, Ni3 and Ni4 is less sure than the known error says. In our repeats of gradients over 0.3 × 10²¹ V/m² that passed our other checks, our DFT code's and VASP's sizes differed by over a quarter at 17 of 48 sites of Ni and 12 of 44 of Ir, against 4% of all others."], "values": {"sites": {"Zr1": {"Vzz_1e21_V_per_m2": -0.35, "asymmetry": 0.0, "isotope": "91Zr", "quadrupole_coupling_size_MHz": 1.47, "highest_NQR_line_MHz": 0.442}, "Zr2": {"Vzz_1e21_V_per_m2": -1.09, "asymmetry": 0.0, "isotope": "91Zr", "quadrupole_coupling_size_MHz": 4.65, "highest_NQR_line_MHz": 1.4}, "Zr3": {"Vzz_1e21_V_per_m2": 2.17, "asymmetry": 0.0, "isotope": "91Zr", "quadrupole_coupling_size_MHz": 9.21, "highest_NQR_line_MHz": 2.76}, "Ni1": {"Vzz_1e21_V_per_m2": -3.5, "asymmetry": 0.0, "isotope": "61Ni", "quadrupole_coupling_size_MHz": 13.7, "highest_NQR_line_MHz": 6.86}, "Ni2": {"Vzz_1e21_V_per_m2": -3.41, "asymmetry": 0.0, "isotope": "61Ni", "quadrupole_coupling_size_MHz": 13.3, "highest_NQR_line_MHz": 6.67}, "Ni3": {"Vzz_1e21_V_per_m2": -3.04, "asymmetry": 0.22, "isotope": "61Ni", "quadrupole_coupling_size_MHz": 11.9, "highest_NQR_line_MHz": 5.99}, "Ni4": {"Vzz_1e21_V_per_m2": -4.65, "asymmetry": 0.21, "isotope": "61Ni", "quadrupole_coupling_size_MHz": 18.2, "highest_NQR_line_MHz": 9.17}, "Zn": {"Vzz_1e21_V_per_m2": -0.39, "asymmetry": 0.0, "Vzz_axis": "along c (towards a neighbouring Zr)", "isotope": "67Zn", "quadrupole_coupling_size_MHz": 1.14, "highest_NQR_line_MHz": 0.342}}}, "structure": {"cell": {"a": 4.814, "c": 23.705}, "sites": [["Zr", "3a", 0, 0, 0], ["Zr", "3a", 0, 0, 0.1278], ["Zr", "3a", 0, 0, 0.5166], ["Ni", "3a", 0, 0, 0.3184], ["Ni", "3a", 0, 0, 0.8187], ["Ni", "9b", 0.166, 0.834, 0.4026], ["Ni", "9b", 0.1685, 0.8315, 0.9023], ["Zn", "3a", 0, 0, 0.6385]], "relaxed_in": "r²SCAN", "starting_structure": "a calculated one from the Alexandria database"}, "ground_state": {"method": "r²SCAN", "program": "our DFT code", "energy_above_hull_meV_per_atom": 24, "magnetic_order": "none"}, "notes_on_the_results": {"notes": ["At Zr1, Zr2, Zr3, Ni1, Ni2, Ni3 and Ni4, a coarser mesh of k-points may change the gradient by up to a quarter, or by 0.04 × 10²¹ V/m² where it is small."]}, "run_times": {"this_property": ["Our DFT code, r²SCAN single point with electric field gradients (12 atoms, 1,323 k-points): 38 s on 16 vCPUs (AMD EPYC).", "Our DFT code, r²SCAN single point with electric field gradients (12 atoms, 500 k-points): 66 s on 4 vCPUs (Intel Xeon).", "Together these used 15 vCPU-minutes."]}}